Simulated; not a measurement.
{"formula": "Ca6P2N", "space_group": "P2_1/c", "property": "relaxed structure and formation energy", "method": {"name": "r²SCAN+rVV10", "program": "dft", "known_error": "On compounds with a large volume per atom in our tests, it missed measured formation enthalpies by 0.06 eV per atom and volumes by 1.7% on average. Its competing phases and elements may have used any of our builds. Put on one zero, their energies agreed within 0.13 meV per atom in nine of ten, but about one magnetic run in fifty ended in another state."}, "notes": ["A learned potential took the relaxation's first steps, and DFT finished it. No distortion of lower symmetry was looked for, except any that an order of spins or orbitals brings, so the crystal may be unstable against one.", "The hull is built from a list of measured and predicted phases of these elements, in the same method. Most of those were relaxed by a learned potential and then loosely by DFT, which in a few left the potential's cell as it was.", "A label such as Ca1 counts that element's sites, in the structure's order.", "The formation energy is relative to fcc Ca, black P (measured enthalpies usually start from red P or else from white P, which lies higher) and N₂ molecules.", "Our list of phases has no other structure of this formula, so none was compared.", "r²SCAN+rVV10 can give a metal moments that are too large, or that the real one lacks, and can choose the wrong order."], "caution": "Some of these results are doubtful; see the notes after them.", "structure": {"cell": {"a": 6.514, "b": 7.55, "c": 11.119, "beta": 124.46}, "sites": [["Ca", "4e", 0.1212, 0.0381, 0.2436], ["Ca", "4e", 0.2134, 0.7101, 0.0574], ["Ca", "4e", 0.3671, 0.1586, 0.0601], ["P", "4e", 0.2921, 0.1081, 0.7451], ["N", "2a", 0, 0, 0]], "relaxed_in": "r²SCAN+rVV10", "before_relaxation": {"source": "a calculated one from the Alexandria database", "space_group": "P2_1/c", "cell": {"a": 6.563, "b": 7.49, "c": 11.348, "beta": 124.44}, "sites": [["Ca", "4e", 0.122, 0.0384, 0.2422], ["Ca", "4e", 0.2188, 0.7069, 0.0579], ["Ca", "4e", 0.3641, 0.164, 0.0601], ["P", "4e", 0.2911, 0.1044, 0.7471], ["N", "2a", 0, 0, 0]]}}, "values": {"formation_energy_eV_per_atom": -1.027, "energy_above_hull_meV_per_atom": 63, "cohesive_energy_eV_per_atom": 3.82, "band_gap_eV": 0.0, "states_at_fermi_level_per_eV_per_atom": 0.04, "unenhanced_sommerfeld_coefficient_mJ_per_K2_per_mol_of_atoms": 0.09, "density_g_per_cm3": 2.33, "volume_Å3_per_atom": 25.05, "magnetic_order": "ferromagnetic", "kind_of_order_is_decided_in_this_method": true, "net_moment_μB_per_formula_unit": 1.0, "dimensions_of_bonding": 3, "is_polar": false, "nearest_neighbours_Å": {"Ca–N": 2.37, "Ca–P": 2.87}, "neighbours": {"Ca1": "1 N at 2.37 Å and 2 P at 2.89 and 2.98 Å [CaNP₂, with angles of 90, 106 and 134°]", "Ca2": "1 N at 2.48 Å and 3 P (1 at 3.01, 1 at 3.03 and 1 at 3.20 Å) [CaNP₃, with angles of 81 to 156°]", "Ca3": "1 N at 2.41 Å and 3 P (1 at 2.87, 1 at 2.95 and 1 at 3.27 Å) [CaNP₃, with angles of 88 to 146°]", "P": "8 Ca at 2.87 to 3.27 Å", "N": "6 Ca (2 at 2.37, 2 at 2.41 and 2 at 2.48 Å) [NCa₆ octahedron]"}, "shortest_distances_of_other_pairs_Å": {"Ca–Ca": 3.35}, "lowest_mixture_of_other_formulas": [{"formula": "Ca3PN", "space_group": "Pnma", "share_of_atoms": 0.556, "formation_energy_eV_per_atom": -1.279, "structure_is_by_analogy": true}, {"formula": "Ca5P3", "space_group": "P6_3/mcm", "share_of_atoms": 0.296, "formation_energy_eV_per_atom": -1.28, "structure_is_by_analogy": true}, {"formula": "Ca", "share_of_atoms": 0.148}], "energy_above_that_mixture_meV_per_atom": 63}, "notes_on_the_results": {"notes": ["The states at the Fermi level are averaged over about 0.1 eV. Its bands overlap so little that this average may be what gives it most of them, so they and the Sommerfeld coefficient are only rough.", "Through its 2 P and 1 N, Ca1 shares edges with 3 Ca, and corners with 13 Ca (Ca–N/P–Ca 74 to 180°). Through its 3 P and 1 N, Ca2 shares edges with 5 Ca, and corners with 16 Ca (Ca–N/P–Ca 74 to 180°). Through its 3 P and 1 N, Ca3 shares edges with 6 Ca, and corners with 14 Ca (Ca–P/N–Ca 74 to 180°).", "Any gap is under 0.05 eV, as the valence and conduction bands touch or nearly do.", "Its bands, in r²SCAN+rVV10, touch or overlap only slightly, and that functional can close a real gap."]}, "run_times": {"relaxation_and_ground_state": ["The learned potential PET-MAD, first guess at the structure, which DFT may not use (18 atoms): 11 s on 4 vCPUs (Intel Xeon).", "r²SCAN+rVV10 single point, 14 runs (18 atoms): from 6 s (72 k-points, light settings) to 50 s (200 k-points, spin-polarised) on 16 vCPUs (AMD EPYC), summing to 4.7 min.", "r²SCAN+rVV10 relaxation, 3 runs (18 atoms): from 20 s (96 k-points, 5 steps) to 28 s (54 k-points, spin-polarised, 6 steps) on 16 vCPUs (AMD EPYC), summing to 73 s.", "r²SCAN+rVV10 single point with band energies, 3 runs (18 atoms, 200 k-points, spin-polarised): from 42 s (bands at 20 k-points) to 71 s (bands at 172 k-points) on 16 vCPUs (AMD EPYC), summing to 2.9 min.", "Together these used 2.3 vCPU-hours."]}}